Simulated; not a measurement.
{"formula": "Mn3Rh12Ir", "space_group": "P4/mmm", "property": "electric field gradients and quadrupole couplings", "method": {"name": "r²SCAN", "program": "our DFT code", "known_error": "In our tests on 74 crystals, none a known magnet or with a U, 83 quadrupole couplings lay typically 10% from the measured ones, but small ones can be far off, and in four salts with nearly degenerate d orbitals Fe's Mössbauer splittings were mostly 1.6 to 3 times too large."}, "notes": ["The gradients are for atoms at rest. Vzz is the tensor's principal value of largest size. A coupling is the size of eQVzz/h, for the isotope's tabulated quadrupole moment Q (Stone, IAEA, INDC(NDS)-0833, 2021). A site's number counts its element's sites in the structure's order. The gradients are calculated with harder PAW data than usual, which can change the gradients at elements other than Ir by about a tenth.", "Spin–orbit coupling is left out, which can move the gradients at and beside Ir. In our tests it moved some heavy elements' by next to nothing, and Bi's in Bi₂Se₃ by over half.", "The gradient at Ir is less sure than the known error says. In our repeats of gradients over 0.3 × 10²¹ V/m² that passed our other checks, our DFT code's and VASP's sizes differed by over a quarter at 17 of 48 sites of Ni and 12 of 44 of Ir, against 4% of all others.", "The gradients are those of the magnetic state, whose order, uneven filling of the orbitals or slight distortion can give a site a gradient or an asymmetry that the structure's symmetry forbids. Where it makes a site's atoms differ, the largest is given. An NQR line leaves out the hyperfine field of that order, which would split it.", "The remaining notes are on the crystal's structure and ground state.", "r²SCAN can give a metal moments that are too large, or that the real one lacks, and can choose the wrong order."], "caution": "Some of these results are doubtful; see the notes after them.", "structure": {"cell": {"a": 3.796, "c": 15.269}, "sites": [["Mn", "1a", 0, 0, 0], ["Mn", "2g", 0, 0, 0.249], ["Rh", "1c", 0.5, 0.5, 0], ["Rh", "1d", 0.5, 0.5, 0.5], ["Rh", "2h", 0.5, 0.5, 0.2496], ["Rh", "4i", 0, 0.5, 0.1247], ["Rh", "4i", 0, 0.5, 0.3762], ["Ir", "1b", 0, 0, 0.5]], "relaxed_in": "r²SCAN", "starting_structure": "a calculated one from the Alexandria database"}, "values": {"sites": {"Mn1": {"Vzz_1e21_V_per_m2": -0.82, "asymmetry": 0.0, "isotope": "55Mn", "quadrupole_coupling_size_MHz": 6.51, "highest_NQR_line_MHz": 1.95}, "Mn2": {"Vzz_1e21_V_per_m2": -0.57, "asymmetry": 0.0, "isotope": "55Mn", "quadrupole_coupling_size_MHz": 4.57, "highest_NQR_line_MHz": 1.37}, "Rh1": {"Vzz_1e21_V_per_m2": -1.86, "asymmetry": 0.0}, "Rh2": {"Vzz_1e21_V_per_m2": -0.74, "asymmetry": 0.0}, "Rh3": {"Vzz_1e21_V_per_m2": -1.44, "asymmetry": 0.0}, "Rh4": {"Vzz_1e21_V_per_m2": -0.91, "asymmetry": 0.58}, "Rh5": {"Vzz_1e21_V_per_m2": -0.84, "asymmetry": 0.65}}}, "ground_state": {"method": "r²SCAN", "program": "our DFT code", "energy_above_hull_meV_per_atom": 14, "magnetic_order": "antiferromagnetic"}, "notes_on_the_results": {"notes": ["At Ir, a coarser mesh of k-points changes the gradient by 18%.", "By Löwdin's projections, Ir's d orbitals hold 7.81 electrons, and dxy + dx²−y² − (dxz + dyz)/2 − dz² is +0.01, with z along the axis of Vzz. These counts move charge from anions to cations, so they compare only between sites with like neighbours, and to about 0.03 electron. A positive imbalance makes Vzz more positive, but uneven p orbitals, which aren't counted, often outweigh it.", "At Mn1, Mn2, Rh1, Rh2, Rh3, Rh4 and Rh5, a coarser mesh of k-points may change the gradient by up to a quarter, or by 0.04 × 10²¹ V/m² where it is small."]}, "run_times": {"this_property": ["Our DFT code, r²SCAN single point with electric field gradients, 2 runs (32 atoms, spin-polarised, 800 eV cutoff): 5.1 min (128 k-points) and 8.6 min (242 k-points) on 16 vCPUs (Intel Xeon).", "Our DFT code, r²SCAN single point (32 atoms, 484 k-points, spin-polarised): 7.7 min on 16 vCPUs (Intel Xeon).", "Together these used 5.7 vCPU-hours."]}}